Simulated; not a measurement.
{"material": "amorphous SiO₂/largely crystalline HfO₂ with an oxide layer of 75% Al and 25% Ba", "family": "dipole layers between amorphous silica and largely crystalline hafnia", "design": {"dopant": "Ba", "codopant": "Al", "share": 75}, "added_cations_1e14_per_cm2": {"Al": 5.44, "Ba": 1.81}, "method": "Learned potentials made this structure. NEP89 quenched the two films, and PET-MAD relaxed them, and then, with every mass set to 25 u, melted the middle of the stack at 5000 K, held it at 3200 K for 4.5 ps, cooled it to 1400 K in 9 ps and then to 100 K, and relaxed it. r²SCAN at 500 eV (PAW, Γ point, dipole correction) then relaxed it for up to 12 steps, towards 0.12 eV/Å. Atoms tagged 0 stayed where the potentials put them, and those tagged 2 moved as one body. The undoped stacks' and crystalline oxides' values were calculated beforehand in the DFT code, with the same PAW files. A threshold shift is the vacuum step of a blank, which is the same stack with a layer of HfO₂, less this stack's.", "check_against_measurements": "This method missed its check: for six elements, differences between mean shifts were 0.32 V off, where 0.25 was allowed and predicting no change gives 0.44. That supports a large change's direction, and not its size. The other quantities are unchecked. Measured with Al alone, in other stacks: +40 mV for each 10¹⁴/cm² (Suarez-Segovia et al., IEEE Electron Device Letters), and +0.12 V for 0.56 nm of its oxide (Zheng et al., IEEE Transactions on Electron Devices, 2022). No measured shift was compared for Ba.", "limits": "There is no silicon channel, gate metal or fixed charge, and the layer was put at the interface by hand. The potentials have no explicit long-range electrostatics. PET-MAD's energies favour large dipoles more than r²SCAN's do, so it probably exaggerates differences between layers. The slab's free faces can set its gap. The melt's height is fixed by an assumed volume for each oxide, which the added thickness mostly repeats.", "note": "This is one small glass. Its step scatters from glass to glass by 0.6 to 1.2 V, depending on the layer, so only the mean of many is a prediction. A state's shares are as the DFT code divides it among the atoms, and another division would give other shares.", "zero_of_the_shifts": "The blank only adds HfO₂ to HfO₂, which should shift nothing, yet its vacuum step lies 0.26 ± 0.05 V from that of the stack with no layer, for an unknown cause. So the zero of these shifts is unsure by about that much, and those from the blank were mostly more negative than the measured ones.", "threshold_shift_of_all_cells_V": {"mean": -0.43, "standard_error": 0.08, "cells": 127, "mean_from_the_stack_with_no_layer": -0.165}, "r2SCAN": {"vacuum_step_hafnia_less_silica_eV": -0.664, "slab_gap_eV": 4.379, "highest_filled_state_shares": {"O": 0.96, "Si": 0.0, "Hf": 0.04, "Al": 0.0, "Ba": 0.0}, "lowest_empty_state_shares": {"O": 0.58, "Si": 0.07, "Hf": 0.28, "Al": 0.03, "Ba": 0.04}, "threshold_shift_V": -0.252, "largest_force_left_eV_per_angstrom": 0.103, "dopants": {"Al": {"effective_coordination_number": 4.12, "oxygen_bond_angstrom": 1.783, "share_of_its_oxygens_on_Si": 0.17, "share_of_its_oxygens_on_Hf": 0.67}, "Ba": {"effective_coordination_number": 5.62, "oxygen_bond_angstrom": 2.749, "share_of_its_oxygens_on_Si": 0.38, "share_of_its_oxygens_on_Hf": 0.54}}, "Si_O_Si_bridges": 45, "oxygens_on_one_Si": 7, "O_O_bonds": 0}, "structure_from_the_learned_potentials": {"cell_angstrom": [10.5, 10.5, 29.0], "elements": "O O O O O O O O O O Si O O Si O Si O Si Si Si O O Si O Si Si O O O O O O O O O Si Si Si Si O O O O Si Si Si Si O O O O O O Si O Si Si Si O Si Si O O O Si O O O O O O O O O Hf O O Hf O O O O Hf Hf O Hf Hf O O O O O O O Hf Hf Hf O O O Hf O O O O Hf O O O O O Hf Hf O O O O Hf O O O Hf Hf O O Hf Hf O O O Hf O Hf O O Hf Hf O Hf O Hf O O O O O O Al O Ba O O O Al Al Al Ba Al O O O Al O", "tags": "1111110101100110011011001100011111101000000011001010110101000101010000002122121222221111211211111221122111122212122222112121221122222111112122111111111111111111111", "positions_angstrom": [[0.498, 4.561, 12.621], [4.602, 6.87, 12.811], [9.517, 10.174, 10.89], [1.434, 0.389, 9.84], [9.605, 3.758, 10.534], [0.845, 3.162, 15.066], [4.453, 9.65, 6.812], [7.453, 0.689, 12.351], [8.537, 1.467, 6.363], [9.823, 6.264, 11.042], [3.581, 5.921, 11.978], [7.376, 3.233, 5.05], [0.946, 4.693, 7.052], [3.716, 2.679, 12.305], [5.638, 0.09, 10.59], [6.876, 3.673, 8.973], [5.668, 2.308, 6.575], [5.867, 0.381, 12.162], [1.713, 1.942, 10.234], [7.638, 4.477, 6.091], [7.474, 4.821, 10.014], [6.967, 2.13, 9.503], [7.037, 1.801, 5.835], [3.736, 7.984, 8.87], [2.23, 2.385, 14.968], [10.428, 10.29, 9.564], [4.227, 7.091, 6.464], [0.634, 2.072, 6.643], [2.06, 8.692, 6.945], [9.392, 9.795, 13.579], [3.434, 3.108, 15.747], [3.988, 5.921, 10.408], [7.733, 8.6, 12.202], [0.712, 2.139, 11.498], [9.173, 2.868, 13.119], [10.15, 5.696, 7.075], [0.402, 6.154, 12.315], [1.544, 3.213, 7.381], [5.978, 0.838, 9.222], [6.539, 0.26, 5.458], [0.088, 8.867, 8.777], [5.784, 6.479, 8.44], [7.687, 3.846, 7.589], [4.573, 2.698, 7.701], [6.012, 7.925, 12.455], [4.86, 7.067, 9.649], [0.469, 8.68, 7.195], [9.09, 5.178, 5.95], [5.813, 7.732, 10.792], [5.279, 3.87, 8.615], [5.422, 9.476, 12.904], [10.352, 9.984, 6.42], [3.182, 2.28, 10.842], [8.58, 10.002, 12.201], [9.738, 0.863, 8.55], [10.222, 3.306, 11.965], [5.798, 6.813, 6.833], [9.109, 5.212, 10.023], [4.536, 1.378, 8.657], [9.944, 0.983, 6.949], [3.575, 8.362, 7.282], [6.888, 7.042, 13.654], [6.461, 5.6, 6.004], [1.915, 0.899, 15.507], [6.073, 9.755, 6.674], [2.688, 2.216, 13.419], [9.519, 5.755, 8.569], [6.605, 8.215, 6.522], [3.15, 3.108, 7.04], [6.627, 10.364, 8.09], [1.504, 2.949, 8.969], [10.481, 7.232, 6.678], [4.639, 1.379, 22.133], [10.198, 7.049, 13.436], [1.136, 8.1, 23.522], [1.134, 9.354, 21.939], [6.381, 8.011, 19.919], [6.385, 5.515, 22.422], [3.006, 8.042, 19.534], [1.139, 6.628, 22.135], [6.385, 4.14, 23.892], [8.133, 9.356, 21.94], [9.886, 5.517, 22.422], [4.638, 2.848, 23.524], [6.555, 5.304, 20.258], [1.127, 1.5, 19.826], [8.612, 8.033, 14.253], [4.956, 5.279, 18.291], [8.136, 6.631, 22.132], [8.662, 1.599, 15.685], [2.703, 0.094, 20.372], [1.139, 4.102, 21.942], [0.956, 8.113, 17.712], [6.435, 0.031, 20.331], [4.56, 3.975, 19.727], [1.225, 8.985, 19.762], [1.506, 9.827, 16.535], [2.888, 1.701, 23.95], [2.886, 4.142, 23.901], [5.493, 7.693, 17.282], [8.161, 3.906, 19.793], [9.881, 1.702, 23.95], [2.888, 6.952, 23.95], [6.337, 2.791, 20.153], [7.878, 10.47, 18.09], [6.616, 6.519, 18.533], [6.238, 3.549, 15.761], [6.386, 9.392, 23.898], [8.137, 1.384, 22.124], [4.636, 6.63, 22.131], [4.873, 10.178, 18.297], [9.884, 0.266, 22.423], [6.29, 1.296, 18.733], [6.385, 6.949, 23.949], [9.886, 6.952, 23.948], [4.642, 9.355, 21.937], [4.633, 4.103, 21.941], [2.886, 0.266, 22.422], [9.965, 8.176, 19.961], [9.758, 5.28, 20.363], [1.135, 1.378, 22.139], [4.654, 9.059, 19.907], [4.638, 8.1, 23.522], [8.239, 7.879, 18.19], [2.886, 9.393, 23.891], [8.136, 2.85, 23.518], [5.282, 9.464, 16.441], [2.427, 2.97, 19.532], [8.136, 4.108, 21.936], [6.391, 1.699, 23.947], [8.135, 8.1, 23.523], [9.885, 4.143, 23.894], [6.388, 0.263, 22.422], [0.565, 5.159, 17.782], [4.751, 2.583, 18.202], [1.016, 4.576, 19.673], [8.24, 9.22, 19.767], [7.773, 2.62, 18.14], [1.136, 2.852, 23.526], [9.883, 9.509, 16.265], [2.887, 5.514, 22.427], [9.881, 9.393, 23.895], [8.16, 5.177, 18.092], [2.878, 5.314, 20.257], [7.272, 9.276, 15.523], [2.025, 6.431, 12.113], [3.961, 4.32, 12.447], [9.526, 5.287, 16.904], [8.933, 4.087, 15.738], [3.028, 6.445, 17.164], [10.033, 0.181, 20.318], [10.208, 2.911, 19.596], [5.124, 1.825, 12.564], [9.73, 8.009, 17.283], [4.926, 2.592, 16.447], [9.71, 2.776, 14.797], [6.663, 4.442, 13.426], [8.34, 10.463, 16.337], [5.803, 1.014, 16.419], [9.358, 6.832, 16.023], [1.27, 0.149, 18.3], [7.728, 2.978, 16.457], [3.318, 9.041, 16.118]]}, "structure_after_r2SCAN": {"cell_angstrom": [10.5, 10.5, 29.0], "elements": "O O O O O O O O O O Si O O Si O Si O Si Si Si O O Si O Si Si O O O O O O O O O Si Si Si Si O O O O Si Si Si Si O O O O O O Si O Si Si Si O Si Si O O O Si O O O O O O O O O Hf O O Hf O O O O Hf Hf O Hf Hf O O O O O O O Hf Hf Hf O O O Hf O O O O Hf O O O O O Hf Hf O O O O Hf O O O Hf Hf O O Hf Hf O O O Hf O Hf O O Hf Hf O Hf O Hf O O O O O O Al O Ba O O O Al Al Al Ba Al O O O Al O", "tags": "1111110101100110011011001100011111101000000011001010110101000101010000002122121222221111211211111221122111122212122222112121221122222111112122111111111111111111111", "positions_angstrom": [[0.328, 4.464, 12.633], [4.615, 6.694, 12.764], [9.487, 10.125, 10.872], [1.429, 0.349, 9.802], [9.611, 3.725, 10.42], [0.591, 2.852, 14.862], [4.453, 9.65, 6.812], [7.407, 0.534, 12.359], [8.537, 1.467, 6.363], [9.804, 6.22, 11.054], [3.577, 5.771, 11.928], [7.376, 3.233, 5.05], [0.946, 4.693, 7.052], [3.678, 2.527, 12.272], [5.637, 0.029, 10.555], [6.876, 3.673, 8.973], [5.668, 2.308, 6.575], [5.829, 0.238, 12.148], [1.71, 1.898, 10.194], [7.638, 4.477, 6.091], [7.463, 4.817, 10.017], [6.958, 2.133, 9.519], [7.037, 1.801, 5.835], [3.736, 7.984, 8.87], [1.993, 2.106, 14.818], [10.41, 10.277, 9.564], [4.227, 7.091, 6.464], [0.634, 2.072, 6.643], [2.06, 8.692, 6.945], [9.388, 9.674, 13.544], [3.125, 2.864, 15.666], [3.957, 5.846, 10.352], [7.727, 8.472, 12.157], [0.688, 2.101, 11.431], [9.017, 2.676, 12.893], [10.15, 5.696, 7.075], [0.383, 6.052, 12.317], [1.544, 3.213, 7.381], [5.978, 0.838, 9.222], [6.539, 0.26, 5.458], [0.088, 8.867, 8.777], [5.784, 6.479, 8.44], [7.687, 3.846, 7.589], [4.573, 2.698, 7.701], [6.034, 7.785, 12.418], [4.827, 7.022, 9.636], [0.469, 8.68, 7.195], [9.09, 5.178, 5.95], [5.795, 7.645, 10.77], [5.279, 3.87, 8.615], [5.379, 9.318, 12.861], [10.352, 9.984, 6.42], [3.186, 2.184, 10.784], [8.558, 9.878, 12.184], [9.738, 0.863, 8.55], [10.138, 3.219, 11.868], [5.798, 6.813, 6.833], [9.1, 5.199, 10.009], [4.536, 1.378, 8.657], [9.944, 0.983, 6.949], [3.575, 8.362, 7.282], [6.91, 6.854, 13.557], [6.461, 5.6, 6.004], [1.679, 0.598, 15.263], [6.073, 9.755, 6.674], [2.596, 2.033, 13.309], [9.519, 5.755, 8.569], [6.605, 8.215, 6.522], [3.15, 3.108, 7.04], [6.627, 10.364, 8.09], [1.504, 2.949, 8.969], [10.481, 7.232, 6.678], [4.392, 0.985, 21.831], [10.283, 6.989, 13.453], [0.89, 7.706, 23.22], [0.887, 8.96, 21.637], [6.02, 7.638, 19.599], [6.138, 5.121, 22.12], [2.762, 7.646, 19.236], [0.892, 6.234, 21.832], [6.138, 3.746, 23.59], [7.886, 8.962, 21.637], [9.639, 5.123, 22.12], [4.391, 2.454, 23.222], [6.314, 4.956, 19.947], [0.86, 1.128, 19.518], [8.599, 7.887, 14.258], [4.643, 4.897, 18.0], [7.889, 6.237, 21.83], [8.418, 1.302, 15.468], [2.503, -0.316, 20.055], [0.892, 3.708, 21.64], [0.863, 7.758, 17.355], [6.161, -0.34, 20.033], [4.251, 3.6, 19.442], [1.038, 8.648, 19.393], [1.258, 9.451, 16.192], [2.641, 1.307, 23.648], [2.639, 3.748, 23.598], [5.205, 7.29, 16.849], [7.874, 3.582, 19.502], [9.635, 1.308, 23.647], [2.641, 6.558, 23.648], [6.074, 2.427, 19.887], [7.644, 10.18, 17.87], [6.282, 6.16, 18.195], [5.958, 3.273, 15.526], [6.139, 8.998, 23.596], [7.89, 0.99, 21.822], [4.39, 6.236, 21.829], [4.674, 9.787, 17.968], [9.637, -0.128, 22.121], [6.025, 0.969, 18.459], [6.138, 6.555, 23.647], [9.639, 6.558, 23.646], [4.395, 8.961, 21.635], [4.386, 3.709, 21.639], [2.639, -0.128, 22.12], [9.69, 7.896, 19.188], [9.516, 4.929, 20.056], [0.888, 0.984, 21.837], [4.329, 8.744, 19.61], [4.391, 7.706, 23.22], [7.79, 7.56, 17.836], [2.64, 8.999, 23.589], [7.889, 2.456, 23.216], [5.042, 9.119, 16.106], [2.192, 2.586, 19.274], [7.889, 3.714, 21.634], [6.144, 1.305, 23.645], [7.888, 7.706, 23.221], [9.638, 3.749, 23.592], [6.142, -0.131, 22.12], [0.311, 4.783, 17.511], [4.465, 2.196, 17.953], [0.769, 4.193, 19.385], [7.824, 8.84, 19.426], [7.509, 2.297, 17.868], [0.889, 2.458, 23.224], [9.595, 9.118, 16.104], [2.64, 5.12, 22.125], [9.634, 8.999, 23.592], [7.88, 4.847, 17.788], [2.615, 4.938, 19.971], [7.072, 9.032, 15.296], [2.015, 6.231, 12.093], [3.929, 4.169, 12.391], [9.276, 4.96, 16.65], [8.652, 3.792, 15.459], [2.781, 6.059, 16.717], [9.855, -0.226, 20.035], [9.964, 2.534, 19.299], [5.07, 1.669, 12.557], [9.527, 7.654, 17.31], [4.664, 2.284, 16.206], [9.468, 2.453, 14.582], [6.626, 4.32, 13.296], [8.124, 10.176, 16.148], [5.552, 0.72, 16.132], [9.188, 6.55, 15.903], [1.085, -0.215, 17.978], [7.447, 2.682, 16.198], [3.088, 8.738, 15.744]]}, "run_times": ["melt and quench of 2 cells with the learned potential PET-MAD, 64 runs (163 atoms): 2,420 to 5,878 s each on 4 vCPUs (AMD EPYC, Intel Xeon).", "r²SCAN relaxation, 127 runs (163 atoms): 106 to 1,000 s each on 16 vCPUs (AMD EPYC, Intel Xeon).", "HSE06 single point, 4 runs (163 atoms): 404 to 1,352 s each on 16 vCPUs (AMD EPYC, Intel Xeon)."]}